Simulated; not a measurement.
{"formula": "CdBeS2", "space_group": "I-42d", "property": "spin–orbit splittings at the band edges", "method": {"name": "r²SCAN with spin–orbit coupling", "program": "dft", "known_error": "In our tests on 11 semiconductors with no atom heavier than tellurium, r²SCAN's split-off energies were typically 5% under the measured ones (in Carrier and Wei, arXiv:cond-mat/0403409), while its gaps are usually too narrow, and its spin splittings have had only one test against measurement (Sakano et al., arXiv:1205.3005)."}, "notes": ["The bands, and so the gap, were made self-consistent with spin–orbit coupling, with no atom moved.", "The remaining notes are on the crystal's structure and ground state.", "The gap in r²SCAN is typically 20 to 30% too narrow, by our tests."], "values": {"r²SCAN_gap_without_the_coupling_eV": 2.97, "r²SCAN_gap_with_the_coupling_eV": 2.96, "valence_top_at": "Γ", "conduction_bottom_at": "Γ", "valence_split_off_energy_eV": 0.077, "valence_spin_splitting_meV": 0, "valence_spin_splitting_coefficient_α_eV_Å": 0.1, "conduction_spin_splitting_meV": 0, "conduction_spin_splitting_coefficient_α_eV_Å": "under 0.05"}, "structure": {"cell": {"a": 5.47, "c": 10.183}, "sites": [["Cd", "4a", 0, 0, 0], ["Be", "4b", 0, 0, 0.5], ["S", "8d", 0.3137, 0.25, 0.125]], "relaxed_in": "r²SCAN", "starting_structure": "a calculated one from the Alexandria database"}, "ground_state": {"method": "r²SCAN", "program": "dft", "energy_above_hull_meV_per_atom": 36, "magnetic_order": "none"}, "notes_on_the_results": {"notes": ["Without the coupling, the valence edge at Γ has three levels within 123 meV. With it, the second pair of levels there lies 104 meV lower than the first, and the third 165 meV lower. That fits one threefold level which the crystal field has split, with a split-off energy of 77 meV, though the levels' orbitals weren't examined.", "Without the coupling, the conduction edge isn't a threefold level that lies clear of the other bands, so it gets no split-off energy.", "Spins at the valence edge: the band's two branches lie within 1 meV of each other. Near Γ they part by 2αk, with a linear coefficient α of 0.10 eV Å across [0 0 1] and next to nothing along it. The spins turn the opposite way to k as k goes round the point, in Dresselhaus's pattern. Their component along any one axis makes up at most 50% of their squared length, with each direction of k weighted by its splitting squared. By the same measure, Rashba's pattern makes up 0%.", "Spins at the conduction edge: the band's two branches lie within 1 meV of each other. Near Γ they have no splitting that is linear in k, or one with a coefficient under 0.05 eV Å."]}, "run_times": {"this_property": ["r²SCAN+SOC single point with band energies (8 atoms, 75 k-points, with a search for the band edges over many further k-points): 16 s on 16 vCPUs (AMD EPYC)."]}}